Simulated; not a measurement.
{"formula": "IrPd2Bi4", "space_group": "C2/m", "property": "optical response and colour of a metal", "method": {"name": "r²SCAN", "program": "dft", "known_error": "In our tests on 21 metals, its reflectance near 633 nm missed the measured one by 4 percentage points in the median, but by 19 to 28 in copper, TiN and AuAl₂, and in an earlier test by 38 in VN."}, "notes": ["The spectrum is that of independent particles, without local fields or spin–orbit coupling. The free electrons' damping isn't calculated, but taken as 0.1 eV. The transitions between bands are smeared by 0.1 eV, and their lifetimes, which would smooth peaks and dips, are left out.", "A reflectance is a flat surface's at normal incidence, and the colour is that of its mirror reflection in daylight. They and ε are means over polarisations. The film is free-standing and has that mean ε, and the sunlight is AM1.5G. The sphere is far smaller than the wavelength, and a value for a range is a mean over photon energy.", "The lowest plasmon is taken as the first energy at which ε₁ rises through zero with an ε₂ under 2, or under 5 if that zero is sharp. The strongest peak of energy loss can lie far higher. Over 8 eV ε₁ often grazes zero, so the plasmon can be many eV wide, and another zero could have counted. Its energy hasn't been tested against measurement."], "structure": {"cell": {"a": 13.267, "b": 4.181, "c": 7.062, "beta": 120.39}, "sites": [["Ir", "2a", 0, 0, 0], ["Pd", "4i", 0.2559, 0, 0.2751], ["Bi", "4i", 0.1129, 0, 0.457], ["Bi", "4i", 0.3752, 0, 0.0379]], "relaxed_in": "r²SCAN", "starting_structure": "a calculated one from the Alexandria database"}, "values": {"unscreened_plasma_energy_of_free_electrons_eV": 4.56, "least_unscreened_plasma_energy_over_polarisations_eV": 3.62, "polarisation_of_plasmon_and_onset": "in the direction in which the crystal conducts best", "lowest_plasmon_eV": 15.73, "interband_onset_eV": null, "reflectance_percent": {"450 nm": 56, "550 nm": 61, "633 nm": 64, "650 nm": 64}, "permittivity_at_633_nm": {"ε1": -9.4, "ε2": 23}, "interband_ε2": {"0.5 eV": 66, "0.75 eV": 73, "1 eV": 52, "1.25 eV": 39, "1.5 eV": 29, "2 eV": 22, "3 eV": 14, "5 eV": 5.9}, "plasmonic_quality_−ε1/ε2_at_633_nm": 0.4, "colour_CIELAB": {"L*": 83, "a*": 1, "b*": 5, "C*": 5}, "sunlight_absorbed_by_an_opaque_piece_percent": 34, "daylight_through_a_10_nm_film_percent": 22, "width_of_hyperbolic_range_eV": 0.0, "absorption_of_a_small_sphere_in_water_um2_per_um3": {"400 to 700 nm": 15, "700 to 1350 nm": 3.9}, "mean_interband_ε2_from_800_to_2500_nm": 52}, "ground_state": {"method": "r²SCAN", "program": "dft", "energy_above_hull_meV_per_atom": 52, "magnetic_order": "none"}, "notes_on_the_results": {"notes": ["The free electrons' plasma energy is 4.56 eV (5.6 along b, 4.3 at 15° from c and 3.6 at 46° from a). The plasmon is given for light polarised in the direction in which the crystal conducts best. With the transitions between bands, the lowest plasmon lies at 15.73 eV, where that polarisation's ε₁ rises through zero and ε₂, with the free electrons' part, is 0.95.", "For light polarised in the direction in which the crystal conducts best, the ε₂ of the transitions between bands is already over 1 at 0.3 eV, the lowest energy that is looked at, so no onset is given. A clear window, in which it stays under 1 just above the plasmon, is looked for only where the plasmon lies under 5 eV.", "At 633 nm, depending on the polarisation, the reflectance runs from 59 to 68%, a contrast of 8 points by the unrounded values.", "The absorption of a small sphere of it in water has no strong, clear peak between 0.5 and 5 eV, but rises to 92 μm² per μm³ by 5 eV. The sphere's plasmon needs ε₁ near −3.5 and a small ε₂.", "From 0.50 eV to 0.86 eV, ε₁ is negative for one polarisation and positive for another. But to count as hyperbolic it has to be larger in size than ε₂ in both, and no such range is 0.05 eV wide. Within that stretch it comes nearest at 0.63 eV, where ε is −35 + 83i along b and 15 + 64i at 50° from a."]}, "run_times": {"this_property": ["r²SCAN single point with independent-particle optics (7 atoms, 384 k-points, 121 bands, k·p interpolation between the k-points): 3.2 min on 4 vCPUs (Intel Xeon)."]}}